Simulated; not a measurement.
{"reaction": "[ZnI(H₂O)₅]⁺ + I⁻ ⇌ [ZnI₂(H₂O)₂] + 3 H₂O", "what": "Binding of I⁻, to give Zn(II) with 2 × iodide, at a net charge of 0", "ligand": {"name": "iodide", "as_a_neutral_molecule": "HI", "SMILES_without_its_movable_protons,_and_with_its_donors_numbered": "[I-:1]"}, "about": "An equilibrium in water at 25 °C and infinite dilution, of the sort that decides what wet etches, cleans and polishes dissolve and keep in solution. A complex here has one central atom, and is given in its lowest form found, with whatever number of bound waters that has. Ions and ligands are crossed to fill series, so many of these species would really precipitate, polymerise or react further, or form too slowly to be seen, and none of that is considered.", "series": ["Binding of I⁻, to give M(II) with 2 × iodide, at a net charge of 0", "Binding of L, with a charge of −1, to give Zn(II) with 2 × L, at a net charge of 0", "Binding of I⁻, to give Zn(II) with n × iodide, at a net charge of +2 − n"], "method": {"solvent": "There are two models of the water, both inside a continuum. The fuller one gives each solute 12 explicit outer waters, beyond any that are bound to its centre. The other has no outer waters. The continuum has no hydrogen bonds, and hydrates small or highly charged ions too weakly, so without outer waters a reaction that neutralises charge is often too favourable by many powers of ten.", "structures": "The learned potential OrbMol-v2, with a cheap continuum and corrections from DFT, searched the number of bound waters, the donors, the protons' places, the shape and the conformation. The lowest forms were then relaxed in B3LYP-D4 by PySCF, in C-PCM water with SMD's radii, with def2-SVP on H to F, def2-TZVP on heavier atoms (less the main groups' f functions), and diffuse functions on N, chalcogens and halogens. They were ranked by their free energy in ωB97M-V, the main method, less 8 kJ/mol for each bound water, which is our estimate of its gain from outer waters. The lowest was given outer waters, as were any close second and any likely form with one or two more bound waters, which may last only among outer ones. The lowest of those was then taken, by that method and the potential's vibrations, or by DFT's own where those were in doubt. It's used in every method. The model with no outer waters uses the form from which that cluster was begun, which needn't be its own lowest. Except under its clusters, a species is described below as it is with no outer waters.", "outer_waters": "The learned potential searched about 250 arrangements of the outer waters on that form, and B3LYP-D4 relaxed the whole of the likeliest cluster in which the solute keeps its protons and ligands. Its vibrations are from one-sided differences of DFT's forces, less the potential's estimate of their anharmonic error. A solute X has the chemical potential of X(H₂O)₁₂, less that of (H₂O)₁₂ at a twelfth of the liquid's concentration. One minimum so stands for the liquid's many arrangements. Bound waters may come off as it relaxes, which leaves more than 12 outer ones, and those further ones are subtracted at water's own chemical potential. The solute's conformation isn't searched again among the waters, so it may keep an inner hydrogen bond that they would really open. A free ligand, or an ion with only water's ligands, usually has the mean of two or three independent searches. Any CCSD(T) value with outer waters is ωB97M-V's, plus what CCSD(T) changes in the reaction without them, in which each proton is for this counted as H₃O⁺ less H₂O. There is none if a species has another form among the waters.", "free_energies": "All methods share the terms for nuclear motion: a rigid rotor with B3LYP-D4's unscaled harmonic vibrations, from differences of its forces, with Grimme's free-rotor entropy for modes under about 100 cm⁻¹. Small imaginary wavenumbers, which waters' nearly free turns often give, count as real. The terms include the spin's multiplicity and the symmetry number, which for a complex and its clusters is that of its donors on the nearest ideal polyhedron, halved if it's chiral and its ligand isn't. A linear complex has the whole molecule's, if that is larger. Other forms, conformers and orbital degeneracy aren't counted. Solutes are at 1 mol/L, and water is the pure liquid.", "energies": "Final energies are single points by PySCF, in the def2-TZVPD basis with density fitting, in SMD's continuum of water at 25 °C, with SMD18's radii for Br and I and at least 2 Å for each metal. Elements past Kr have def2's scalar-relativistic core potentials, and there is no other relativity, no spin–orbit coupling and no counterpoise correction. The second continuum is C-PCM, with 1.2 times the van der Waals radii (1.32 Å for H, and at least 2.4 Å for metals) and no surface tensions. The values in a vacuum are on the same structures. There most ions with two or more negative charges don't bind their last electrons, which only the basis holds in. CCSD(T) is a composite estimate of its basis limit in a vacuum, with ωB97M-V's solvation energy added: Hartree–Fock in quadruple zeta, MP2's correlation extrapolated from triple and quadruple zeta (both by PySCF), and Psi4's DLPNO-CCSD(T) less its local MP2 in triple zeta, with its normal cut-offs, but for a tight one on pairs and looser ones on triples. The bases are jun-cc-pV(n+d)Z for H, B to F and Al to Cl, cc-pwCVnZ for the d block, and aug-cc-pwCVnZ less its highest diffuse shell for the heavier p block, with core potentials from Cu on. The d block's outer cores and the heavier p block's d shells are correlated, and other cores are frozen. On 14 small reactions of ours, the local approximation was 0.014 eV (0.6% of their mean size) from canonical CCSD(T) on average, and at most 0.04 eV (3%), and bound every complex a little too weakly.", "water": "With outer waters, a water molecule's chemical potential is the step from (H₂O)₁₂ to (H₂O)₁₃, by the means of about 16 searches of each. Without them, it's that of one molecule in the continuum, at 55.34 mol/L.", "properties": "Charges, spins and Wiberg's bond orders are of ωB97M-V's orbitals in SMD, in intrinsic atomic orbitals that are built on the free atoms' Hartree–Fock orbitals. The frontier levels are that calculation's too, where the lowest empty one is often a diffuse state, and the dipole is about the centre of mass.", "tests": "Of 464 species that were searched again with twice the starts, 13 came out over 14 kJ/mol lower with outer waters, which is 2.5 powers of ten in a constant, and 13 as much higher. The largest fall was 25 kJ/mol. Of 925 searches of outer waters on ions that had several, 1 ended over 25 kJ/mol above their middle one, or the lower of two. Such a stray is left out, but wouldn't be noticed in a complex with a ligand, which nearly always has only one. In 189 reactions with no outer waters, ωB97M-V/def2-QZVPPD was 2.9 kJ/mol from the main method on average (4.2% of their free energies' mean size). In 189 reactions with no outer waters, ωB97M-V by Psi4 was 0.9 kJ/mol from the main method on average (1.3% of their free energies' mean size).", "runs": "The runs below include those on rival forms, whose warnings needn't apply to the forms that are used."}, "results": [{"model": "with 12 outer waters", "equation": "[ZnI(H₂O)₅]⁺ + I⁻ ⇌ [ZnI₂(H₂O)₂] + 3 H₂O", "known_error": "Against 553 binding constants that were measured, or follow from measured constants, ωB97M-V's values with 12 outer waters were 2.5 powers of ten off on average (50% of their mean size), with a mean error of +1.8. The other methods' average misses were: PBE0-D3(BJ) 3.3, r²SCAN-D4 2.9, CCSD(T) 2.5 (on 131). Between like-charged cases that differ only in the ion or the ligand, the 2741 changes were off by 67% of their measured mean size, and 92% of the 1754 of a power of ten or more had the right sign. Within one oxidation state, the 2708 changes were off by 67% of their measured mean size, and 92% of the 1736 of a power of ten or more had the right sign. The check of ωB97M-V, whose marks were 2 powers of ten, 50% and 85%, was missed. For the 270 with a ligand that we class, like this one, as binding by one donor, the mean error was +0.3, with a standard deviation of 1.9. For the 47 with this case's charges, the mean error was +0.0, with a standard deviation of 2.1. For the 45 with this ion, the mean error was +2.7, with a standard deviation of 2.1. For the 4 with this ligand, the mean error was −0.8.", "scatter": "Independent searches of one solute's outer waters scatter by about 6 kJ/mol, which here is a standard deviation of about 1.5 in the value.", "log₁₀ K of binding": {"ωB97M-V": -1.2, "PBE0-D3(BJ)": 2.8, "r²SCAN-D4": -0.1, "CCSD(T)": 2.1}, "agreement": "The 4 methods differ in sign, and span 4.0, or 333% of ωB97M-V's value. They share the structures and the model of the water, whose errors aren't in that spread."}, {"model": "with no outer waters", "equation": "[ZnI(H₂O)₅]⁺ + I⁻ ⇌ [ZnI₂(H₂O)₂] + 3 H₂O", "known_error": "Against 553 binding constants that were measured, or follow from measured constants, ωB97M-V's values with no outer waters were 9.3 powers of ten off on average (185% of their mean size), with a mean error of +9.3. The other methods' average misses were: PBE0-D3(BJ) 10.0, r²SCAN-D4 10.1, LC-ωPBE-D3(BJ) 10.4, CCSD(T) 9.1 (on 188). Between like-charged cases that differ only in the ion or the ligand, the 2741 changes were off by 121% of their measured mean size, and 93% of the 1754 of a power of ten or more had the right sign. Within one oxidation state, the 2708 changes were off by 120% of their measured mean size, and 93% of the 1736 of a power of ten or more had the right sign. The check of ωB97M-V, whose marks were 2 powers of ten, 50% and 85%, was missed. For the 270 with a ligand that we class, like this one, as binding by one donor, the mean error was +6.9, with a standard deviation of 5.1. For the 47 with this case's charges, the mean error was +7.4, with a standard deviation of 4.2. For the 45 with this ion, the mean error was +8.0, with a standard deviation of 5.3. For the 4 with this ligand, the mean error was +4.8.", "log₁₀ K of binding": {"ωB97M-V": 6.4, "PBE0-D3(BJ)": 8.4, "r²SCAN-D4": 5.9, "LC-ωPBE-D3(BJ)": 9.2, "CCSD(T)": 9.6}, "agreement": "The 5 methods agree in sign, and span 3.7, or 58% of ωB97M-V's value. They share the structures and the model of the water, whose errors aren't in that spread.", "in_another_continuum": {"ωB97M-V in C-PCM": 3.2}}], "free_energy's_parts_kJ_per_mol": {"ωB97M-V energy in a vacuum": -333.1, "ωB97M-V SMD solvation": 357.5, "B3LYP-D4 nuclear motion, with spin and symmetry": -60.9, "total with no outer waters": -36.5, "ωB97M-V change to the model with outer waters": 43.3, "total with 12 outer waters": 6.8}, "species": [{"species": "[ZnI(H₂O)₅]⁺", "spin": "singlet", "coordination_number": 6, "shape": "octahedral", "opposite_each_other": ["H₂O and H₂O", "H₂O and H₂O", "H₂O and I"], "bonds_to_the_centre": [{"donor": "I", "B3LYP-D4_lengths_Å": [2.703], "ωB97M-V_bond_orders": [0.28]}, {"donor": "H₂O", "B3LYP-D4_lengths_Å": [2.157, 2.161, 2.164, 2.172, 2.172], "ωB97M-V_bond_orders": [0.1, 0.1, 0.1, 0.1, 0.09]}], "ωB97M-V_charges_e": {"Zn": 1.5, "I": -0.79, "H₂O, on average": 0.06}, "most_positive_proton": {"on": "O", "ωB97M-V_charge_e": 0.432, "B3LYP-D4_bond_length_Å": 0.971}, "ωB97M-V_levels_eV": {"highest filled": -8.876, "lowest empty": 0.388}, "ωB97M-V_dipole_D": 15.67, "ωB97M-V_SMD_solvation_energy_kJ_per_mol": -348.8, "CCSD_T1_diagnostic": 0.0095, "B3LYP-D4_zero_point_energy_kJ_per_mol": 321.3, "symmetry_number": 4, "searched": {"relaxations by the learned potential": 132, "constitutions ranked by DFT": 4, "forms that DFT began to relax": 6}, "other_forms": [{"form": "[ZnI(H₂O)₄]⁺", "spin": "singlet", "shape": "trigonal bipyramidal", "donors": {"I": 1, "H₂O": 4}, "free_energy_above_it_with_no_outer_waters_kJ_per_mol": {"ωB97M-V": -1.6, "PBE0-D3(BJ)": -4.7, "r²SCAN-D4": -0.2, "LC-ωPBE-D3(BJ)": -6.9}}, {"form": "[ZnI(H₂O)₃]⁺", "spin": "singlet", "shape": "tetrahedral", "donors": {"I": 1, "H₂O": 3}, "free_energy_above_it_with_no_outer_waters_kJ_per_mol": {"ωB97M-V": 1.2, "PBE0-D3(BJ)": -5.3, "r²SCAN-D4": 5.6, "LC-ωPBE-D3(BJ)": -9.5}}], "forms_compared_with_outer_waters": {"about": "Each is from its own search, and as DFT left it. Their free energies are by ωB97M-V and the learned potential's vibrations, and are unsure by about 10 kJ/mol. ", "forms": [{"form": "[ZnI(H₂O)₅]⁺", "spin": "singlet", "shape": "octahedral", "donors": {"I": 1, "H₂O": 5}, "free_energy_kJ_per_mol": 0}, {"form": "[ZnI(H₂O)₄]⁺", "spin": "singlet", "shape": "square pyramidal", "donors": {"I": 1, "H₂O": 4}, "free_energy_kJ_per_mol": 8}]}, "its_clusters_with_outer_waters": [{"hydrogen_bonds_given_to_the_outer_waters": 10, "hydrogen_bonds_taken_from_them": 5, "ωB97M-V_charge_on_them_e": 0.42, "B3LYP-D4_bonds_to_the_centre_Å": {"I": [2.829], "H₂O": [2.119, 2.139, 2.156, 2.183, 2.203]}, "ωB97M-V_chemical_potential_less_that_with_no_outer_waters_kJ_per_mol": -14.1}]}, {"species": "I⁻", "spin": "singlet", "ωB97M-V_most_negative_donor's_charge_e": -1.0, "ωB97M-V_levels_eV": {"highest filled": -8.031, "lowest empty": 1.075}, "ωB97M-V_dipole_D": 0.0, "ωB97M-V_SMD_solvation_energy_kJ_per_mol": -234.9, "CCSD_T1_diagnostic": 0.0065, "B3LYP-D4_zero_point_energy_kJ_per_mol": 0.0, "symmetry_number": 1, "its_clusters_with_outer_waters": [{"hydrogen_bonds_given_to_the_outer_waters": 0, "hydrogen_bonds_taken_from_them": 4, "ωB97M-V_charge_on_them_e": -0.2, "ωB97M-V_chemical_potential_less_that_with_no_outer_waters_kJ_per_mol": -5.4}, {"hydrogen_bonds_given_to_the_outer_waters": 0, "hydrogen_bonds_taken_from_them": 5, "ωB97M-V_charge_on_them_e": -0.24, "ωB97M-V_chemical_potential_less_that_with_no_outer_waters_kJ_per_mol": -13.8}, {"hydrogen_bonds_given_to_the_outer_waters": 0, "hydrogen_bonds_taken_from_them": 4, "ωB97M-V_charge_on_them_e": -0.22, "ωB97M-V_chemical_potential_less_that_with_no_outer_waters_kJ_per_mol": -7.8}]}, {"species": "[ZnI₂(H₂O)₂]", "spin": "singlet", "coordination_number": 4, "shape": "tetrahedral", "bonds_to_the_centre": [{"donor": "I", "B3LYP-D4_lengths_Å": [2.58, 2.58], "ωB97M-V_bond_orders": [0.33, 0.33]}, {"donor": "H₂O", "B3LYP-D4_lengths_Å": [2.088, 2.088], "ωB97M-V_bond_orders": [0.1, 0.1]}], "ωB97M-V_charges_e": {"Zn": 1.37, "I, on average": -0.75, "H₂O, on average": 0.07}, "most_positive_proton": {"on": "O", "ωB97M-V_charge_e": 0.442, "B3LYP-D4_bond_length_Å": 0.973}, "ωB97M-V_levels_eV": {"highest filled": -8.925, "lowest empty": 0.585}, "ωB97M-V_dipole_D": 14.04, "ωB97M-V_SMD_solvation_energy_kJ_per_mol": -133.7, "CCSD_T1_diagnostic": 0.0095, "B3LYP-D4_zero_point_energy_kJ_per_mol": 132.3, "symmetry_number": 2, "searched": {"relaxations by the learned potential": 132, "constitutions ranked by DFT": 8, "forms that DFT began to relax": 6}, "other_forms": [{"form": "[ZnI₂(H₂O)₃]", "spin": "singlet", "shape": "trigonal bipyramidal", "donors": {"I": 2, "H₂O": 3}, "free_energy_above_it_with_no_outer_waters_kJ_per_mol": {"ωB97M-V": 7.2, "PBE0-D3(BJ)": 10.3, "r²SCAN-D4": 6.6, "LC-ωPBE-D3(BJ)": 12.5}}, {"form": "[ZnI₂(H₂O)₄]", "spin": "singlet", "shape": "octahedral", "donors": {"I": 2, "H₂O": 4}, "free_energy_above_it_with_no_outer_waters_kJ_per_mol": {"ωB97M-V": 31.4, "PBE0-D3(BJ)": 39.1, "r²SCAN-D4": 30.5, "LC-ωPBE-D3(BJ)": 43.2}}], "B3LYP-D4_harmonic_wavenumbers_cm⁻¹": "49 78 83 98 102 114 134 159 217 312 333 439 456 631 644 1599 1602 3728 3732 3803 3805", "B3LYP-D4_atoms_Å": "Zn 0.000 0.000 0.000; I -0.955 2.392 -0.148; I 2.455 -0.643 -0.466; O -1.189 -1.237 -1.190; O -0.510 -0.771 1.872; H -0.330 -1.721 1.982; H -0.949 -2.179 -1.168; H -2.141 -1.205 -0.990; H -1.440 -0.650 2.130", "forms_compared_with_outer_waters": {"about": "Each is from its own search, and as DFT left it. Their free energies are by ωB97M-V and the learned potential's vibrations, and are unsure by about 10 kJ/mol. ", "forms": [{"form": "[ZnI₂(H₂O)₂]", "spin": "singlet", "shape": "tetrahedral", "donors": {"I": 2, "H₂O": 2}, "free_energy_kJ_per_mol": 0}, {"form": "[ZnI₂(H₂O)₄]", "spin": "singlet", "shape": "octahedral", "donors": {"I": 2, "H₂O": 4}, "free_energy_kJ_per_mol": 1}, {"form": "[ZnI₂(H₂O)₃]", "spin": "singlet", "shape": "trigonal bipyramidal", "donors": {"I": 2, "H₂O": 3}, "free_energy_kJ_per_mol": 2}]}, "its_clusters_with_outer_waters": [{"hydrogen_bonds_given_to_the_outer_waters": 4, "hydrogen_bonds_taken_from_them": 2, "ωB97M-V_charge_on_them_e": 0.27, "B3LYP-D4_bonds_to_the_centre_Å": {"I": [2.612, 2.619], "H₂O": [2.034, 2.043]}, "ωB97M-V_chemical_potential_less_that_with_no_outer_waters_kJ_per_mol": -6.9}], "the_first_cluster's_B3LYP-D4_atoms_Å": "Zn 0.000 0.000 0.000; I -0.525 2.527 -0.401; I 2.455 -0.762 -0.496; O -1.255 -1.165 -1.114; O -0.541 -0.546 1.883; H -0.390 -1.528 2.009; H -1.105 -2.131 -0.901; H -2.213 -1.007 -0.898; H -1.524 -0.398 2.007; O -0.916 -3.710 -0.373; H -0.618 -3.611 0.566; H -0.192 -4.169 -0.824; O -1.150 -3.620 4.635; H -0.541 -4.046 5.257; H -1.136 -2.658 4.873; O -3.153 -0.115 2.147; H -3.336 0.845 1.994; H -3.489 -0.317 3.053; O -3.662 2.483 1.438; H -4.250 2.272 0.667; H -2.806 2.721 1.036; O -4.426 3.706 3.759; H -5.148 4.326 3.578; H -4.193 3.314 2.883; O -3.891 -0.522 4.747; H -4.459 -1.263 5.008; H -4.334 0.302 5.087; O 2.660 -3.221 2.184; H 2.779 -2.584 1.452; H 3.042 -4.049 1.850; O -5.096 1.639 -0.722; H -4.741 0.719 -0.684; H -6.052 1.549 -0.586; O -3.839 -0.805 -0.367; H -3.690 -0.705 0.609; H -4.357 -1.618 -0.475; O -0.087 -3.164 2.162; H 0.894 -3.258 2.228; H -0.453 -3.438 3.040; O -5.001 1.785 5.609; H -4.842 2.488 4.927; H -5.965 1.726 5.693; O -1.171 -0.909 5.042; H -2.137 -0.721 4.976; H -0.800 -0.583 4.205"}], "run_times": ["a search by a learned potential (OrbMol-v2, with a cheap continuum), with single points and forces by B3LYP-D4 in C-PCM water in PySCF, 2 runs (15 to 17 atoms): 148 to 263 s each on 8 vCPUs (AMD EPYC).", "relaxation of the likeliest forms by B3LYP-D4 in C-PCM water, in PySCF, 3 runs (11 to 17 atoms): 57 to 381 s each on 8 vCPUs (AMD EPYC, Intel Xeon).", "a search by a learned potential (OrbMol-v2, with a cheap continuum), with single points by B3LYP-D4 in C-PCM water in PySCF (3 atoms): 18 s on 8 vCPUs (AMD EPYC).", "relaxation of the likeliest forms by B3LYP-D4 in C-PCM water, in PySCF (3 atoms): 17 s on 4 vCPUs (AMD EPYC).", "vibrations by B3LYP-D4 in C-PCM water, in PySCF, 3 runs (3 to 11 atoms): 5 to 337 s each on 4 vCPUs (AMD EPYC).", "def2-TZVPD single points in PySCF, in four functionals in SMD water, and in ωB97M-V also in C-PCM and a vacuum, 10 runs (1 to 17 atoms): 9 to 431 s each on 4 vCPUs (AMD EPYC, Intel Xeon).", "vibrations by B3LYP-D4 in C-PCM water, in PySCF, 4 runs (12 to 17 atoms): 175 to 387 s each on 16 vCPUs (AMD EPYC, Intel Xeon).", "a search of outer waters by a learned potential (OrbMol-v2, with a cheap continuum), 8 runs (37 to 53 atoms): 407 to 1,082 s each on 32 vCPUs (AMD EPYC, Intel Xeon).", "relaxation with outer waters by B3LYP-D4 in C-PCM water, in PySCF, 8 runs (37 to 53 atoms): 264 to 1,526 s each on 16 vCPUs (AMD EPYC, Intel Xeon).", "def2-TZVPD single points in PySCF, in three functionals in SMD water, 5 runs (45 to 53 atoms): 587 to 1,282 s each on 16 vCPUs (AMD EPYC).", "vibrations with outer waters by B3LYP-D4 in C-PCM water, in PySCF, 7 runs (37 to 53 atoms): 628 to 2,650 s each on 32 vCPUs (AMD EPYC, Intel Xeon).", "single point by B3LYP-D4 in C-PCM water, in PySCF (1 atoms): 11 s on 4 vCPUs (Intel Xeon).", "def2-TZVPD single points in PySCF, in three functionals in SMD water, 3 runs (37 atoms): 615 to 781 s each on 8 vCPUs (AMD EPYC).", "a search for forms with more bound waters by a learned potential (OrbMol-v2, with a cheap continuum), with single points by B3LYP-D4 in C-PCM water in PySCF (15 atoms): 32 s on 8 vCPUs (Intel Xeon)."]}